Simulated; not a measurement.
{"formula": "K3ScP2", "space_group": "Ibam", "property": "spin–orbit splittings at the band edges", "method": {"name": "r²SCAN with spin–orbit coupling", "program": "dft", "known_error": "In our tests on 11 semiconductors with no atom heavier than tellurium, r²SCAN's split-off energies were typically 5% under the measured ones (in Carrier and Wei, arXiv:cond-mat/0403409), while its gaps are usually too narrow, and its spin splittings have had only one test against measurement (Sakano et al., arXiv:1205.3005)."}, "notes": ["The bands, and so the gap, were made self-consistent with spin–orbit coupling, with no atom moved.", "The crystal has an inversion, which with time reversal keeps every level twofold, so no band's spins are split.", "The remaining notes are on the crystal's structure and ground state.", "The gap in r²SCAN+rVV10 is typically 20 to 30% too narrow, by our tests."], "values": {"r²SCAN_gap_without_the_coupling_eV": 1.57, "r²SCAN_gap_with_the_coupling_eV": 1.57, "valence_top_at": "Γ", "conduction_bottom_at": "Γ", "valence_spin_splitting_meV": 0, "valence_spin_splitting_coefficient_α_eV_Å": 0, "conduction_spin_splitting_meV": 0, "conduction_spin_splitting_coefficient_α_eV_Å": 0}, "structure": {"cell": {"a": 7.683, "b": 14.488, "c": 6.727}, "sites": [["K", "4a", 0, 0, 0.25], ["K", "8j", 0.2097, 0.3115, 0], ["Sc", "4b", 0.5, 0, 0.25], ["P", "8j", 0.1855, 0.5944, 0]], "relaxed_in": "r²SCAN+rVV10", "starting_structure": "a guess, made by putting other elements into another crystal's structure, and relaxing or resizing it with learned potentials"}, "ground_state": {"method": "r²SCAN+rVV10", "program": "dft", "energy_above_hull_meV_per_atom": 0, "magnetic_order": "none"}, "notes_on_the_results": {"notes": ["Without the coupling, neither edge is a threefold level that lies clear of the other bands, so no split-off energy is given."]}, "run_times": {"this_property": ["r²SCAN single point, 2 runs (12 atoms): 8 s (32 k-points) and 12 s (120 k-points) on 4 vCPUs (Intel Xeon).", "r²SCAN single point with band energies (12 atoms, 32 k-points, bands at 60 k-points): 8 s on 16 vCPUs (Intel Xeon).", "r²SCAN single point with band energies (12 atoms, 32 k-points, bands at 16 k-points): 9 s on 4 vCPUs (Intel Xeon).", "r²SCAN+SOC single point with band energies (12 atoms, 32 k-points, with a search for the band edges over many further k-points): 15 s on 16 vCPUs (AMD EPYC).", "Together these used 8.1 vCPU-minutes."]}}